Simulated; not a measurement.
{"formula": "ZnGa2SeS3", "space_group": "P1", "property": "band gap under pressure", "method": {"name": "r²SCAN, from cells of slightly less and more volume with the shape and atoms relaxed, at 0 K", "program": "dft", "known_error": "In our tests of r²SCAN on nine mostly stiff crystals without moments, the gap's dE/d ln V was on average 1.0 eV from the measured one and its dE/dP 7 meV per GPa, though a soft crystal's error per GPa can be many times that."}, "notes": ["The remaining notes are on the crystal's structure and ground state.", "The gap in r²SCAN is typically 20 to 30% too narrow, by our tests."], "structure": {"cell": {"a": 5.367, "b": 5.395, "c": 6.439, "alpha": 113.85, "beta": 113.92, "gamma": 90.7}, "sites": [["Zn", "1a", 0, 0, 0], ["Ga", "1a", 0.5099, 0.4934, 0.0032], ["Ga", "1a", 0.7643, 0.2554, 0.5097], ["Se", "1a", 0.3805, 0.8648, 0.2775], ["S", "1a", 0.1361, 0.1239, 0.7465], ["S", "1a", 0.6237, 0.6164, 0.7463], ["S", "1a", 0.8846, 0.3821, 0.2589]], "relaxed_in": "r²SCAN", "starting_structure": "a calculated one from the Open Quantum Materials Database"}, "values": {"gap_slope_with_pressure_meV_per_GPa": 78.7, "gap_slope_with_log_volume_eV": -3.89, "least_direct_gap_slope_with_log_volume_eV": -3.89, "hydrostatic_bulk_modulus_GPa": 49.4}, "ground_state": {"method": "r²SCAN", "program": "dft", "energy_above_hull_meV_per_atom": 4, "band_gap_eV": 2.6, "magnetic_order": "none"}, "notes_on_the_results": {"notes": ["With 2% less and more volume (steps of 0.02 in ln V), and the shape and atoms relaxed, the pressure changes by +1.03 and −0.95 GPa, which is a bulk modulus of 49.4 GPa. Each 1% of volume changes a by 0.36%, b by 0.37% and c by 0.27%, and the angles too.", "The r²SCAN gap changes by +76 meV when squeezed and by −79 meV when stretched, so dE/d ln V is −3.89 eV and dE/dP is 78.7 meV per GPa.", "The gap stays direct, so the least direct gap has nearly the same slope."]}, "run_times": {"this_property": ["r²SCAN relaxation in a fixed cell, 9 runs (7 atoms, 294 k-points): from 16 s (2 steps) to 42 s (5 steps) on 16 vCPUs (AMD EPYC), summing to 4.4 min.", "r²SCAN single point with band energies, 3 runs (7 atoms, 72 k-points, bands at 124 k-points): 26 to 28 s each on 4 vCPUs (AMD EPYC), summing to 81 s.", "Together these used 76 vCPU-minutes."]}}